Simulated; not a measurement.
{"formula": "K2Po(OH)6", "space_group": "R-3", "property": "spin–orbit splittings at the band edges", "method": {"name": "r²SCAN with spin–orbit coupling", "program": "dft", "known_error": "In our tests on 11 semiconductors with no atom heavier than tellurium, r²SCAN's split-off energies were typically 5% under the measured ones (in Carrier and Wei, arXiv:cond-mat/0403409), while its gaps are usually too narrow, and its spin splittings have had only one test against measurement (Sakano et al., arXiv:1205.3005)."}, "notes": ["The bands, and so the gap, were made self-consistent with spin–orbit coupling, with no atom moved.", "The crystal has an inversion, which with time reversal keeps every level twofold, so no band's spins are split.", "Coordinates of k are in the reciprocal axes of the conventional cell.", "The remaining notes are on the crystal's structure and ground state.", "Nearly all the compounds of Po from which the hull is built are copies of like elements' compounds, so a missing competing phase is likelier than usual.", "Without spin–orbit coupling, the gap in r²SCAN of a compound of Pb, Bi or Po can be far wider than the real one, as it is in PbTe and Bi₂Te₃.", "With spin–orbit coupling a gap in r²SCAN is usually too narrow, so it needn't be nearer the real one than the gap without."], "structure": {"cell": {"a": 6.764, "c": 12.911}, "sites": [["K", "6c", 0, 0, 0.2892], ["Po", "3a", 0, 0, 0], ["O", "18f", 0.0232, 0.4398, 0.7635], ["H", "18f", 0.0095, 0.4616, 0.1925]], "relaxed_in": "r²SCAN", "starting_structure": "a guess, made by putting other elements into another crystal's structure, with its cell estimated from like compounds, by learned potentials and a fit to DFT's volumes"}, "values": {"r²SCAN_gap_without_the_coupling_eV": 3.63, "r²SCAN_gap_with_the_coupling_eV": 2.73, "valence_top_at": "zone-boundary point k = (0, 0, 1.5)", "conduction_bottom_at": "Γ", "valence_spin_splitting_meV": 0, "valence_spin_splitting_coefficient_α_eV_Å": 0, "conduction_spin_splitting_meV": 0, "conduction_spin_splitting_coefficient_α_eV_Å": 0}, "ground_state": {"method": "r²SCAN", "program": "dft", "energy_above_hull_meV_per_atom": 5, "magnetic_order": "none"}, "notes_on_the_results": {"notes": ["Without the coupling, the conduction edge at the zone-boundary point k = (0.5, 0, 0.5) has three levels within 1.36 eV. With it, the second pair of levels there lies 1.79 eV higher than the first, and the third 2.63 eV higher. The closest fit to one threefold level has a split-off energy of 1.96 eV. That doesn't count as a value, since levels so far apart may be unrelated, and fit by chance.", "Without the coupling, the valence edge isn't a threefold level that lies clear of the other bands, so it gets no split-off energy."]}, "run_times": {"this_property": ["r²SCAN+SOC single point with band energies (15 atoms, 4×4×4 k-mesh, with a search for the band edges over many further k-points): 2.5 min on 16 vCPUs (Intel Xeon)."]}}